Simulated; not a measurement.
{"formula": "TiN", "space_group": "Fm-3m", "property": "relaxed structure and ground state", "method": {"name": "r²SCAN+rVV10", "program": "dft", "in_general": "The crystal is relaxed with density functional theory in a plane-wave PAW code, using r²SCAN+rVV10, with spin. That is r²SCAN, a meta-GGA functional, with the nonlocal rVV10 term for dispersion forces. DFT starts from a learned potential's guess (PET-MAD or PET-OMat) where that lies near the starting structure, and from the starting structure too where the guess goes far. A few collinear magnetic orders are tried wherever a moment survives, and the relaxation keeps the starting symmetry unless such an order lowers it. All this is at 0 K, for perfectly ordered crystals, without zero-point energy, spin–orbit coupling or a Hubbard U."}, "structure": {"cell": {"a": 4.225}, "sites": [["Ti", "4a", 0, 0, 0], ["N", "4b", 0.5, 0.5, 0.5]], "relaxed_in": "r²SCAN+rVV10", "starting_structure": "a measured one from the Crystallography Open Database", "before_relaxation": {"space_group": "Fm-3m", "cell": {"a": 4.238}, "sites": [["Ti", "4a", 0, 0, 0], ["N", "4b", 0.5, 0.5, 0.5]]}}, "values": {"volume_Å3_per_atom": 9.43, "density_g_per_cm3": 5.45, "formation_energy_eV_per_atom": -2.024, "cohesive_energy_eV_per_atom": 6.88, "band_gap_eV": 0.0, "magnetic_order": "none"}, "measured": ["Measured at an unlisted temperature: a = 4.238 Å (Acta Chemica Scandinavica, 1954; COD 1100036). The relaxed volume is 0.9% smaller."], "notes_on_the_results": {"notes": ["Relaxed TiN: space group Fm-3m, 2 atoms in the primitive cell, 9.43 Å³ per atom, 5.45 g/cm³", "Neighbours: Ti has 6 N at 2.11 Å and 12 Ti at 2.99 Å [TiN₆ octahedron]. N has 6 Ti at 2.11 Å.", "Formation energy: −2.024 eV per atom, from ω-Ti (space group P6/mmm, lower in r²SCAN+rVV10 than its usual form) and N₂ molecules.", "Cohesive energy: 6.88 eV per atom, from free atoms. The elements' own are Ti 4.92, N 4.80. The calculated values leave out spin–orbit coupling.", "Magnetism: no moments. No lower state came from starting with parallel spins.", "Band gap (r²SCAN+rVV10): none, so it is a metal. The density of states at the Fermi level, averaged over about 0.1 eV, is 0.40 per eV per atom."]}, "run_times": {"this_calculation": ["r²SCAN+rVV10 single point, 4 runs (2 atoms): from 2 s (14×14×14 k-mesh, spin-polarised, light settings) to 10 s (432 k-points, spin-polarised) on 4 vCPUs (Intel Xeon), summing to 21 s.", "r²SCAN+rVV10 relaxation, 2 runs (2 atoms, 4 steps): 9 s (22×22×22 k-mesh) and 22 s (17×17×17 k-mesh) on 4 vCPUs (Intel Xeon).", "r²SCAN+rVV10 single point with band energies (2 atoms, 13×13×13 k-mesh, bands at 332 k-points): 2 s on 4 vCPUs (Intel Xeon).", "Together these used 3.6 vCPU-minutes."]}}